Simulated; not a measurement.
{"formula": "C8H2ClIN2S2Se2", "space_group": "Pc", "property": "spin–orbit splittings at the band edges", "method": {"name": "r²SCAN with spin–orbit coupling", "program": "dft", "known_error": "In our tests on 11 semiconductors with no atom heavier than tellurium, r²SCAN's split-off energies were typically 5% under the measured ones (in Carrier and Wei, arXiv:cond-mat/0403409), while its gaps are usually too narrow, and its spin splittings have had only one test against measurement (Sakano et al., arXiv:1205.3005)."}, "notes": ["The bands, and so the gap, were made self-consistent with spin–orbit coupling, with no atom moved.", "Coordinates of k are in the reciprocal axes of the conventional cell."], "caution": "The crystal's structure or ground state is in some doubt; see the notes after the results.", "structure": {"cell": {"a": 6.652, "b": 3.995, "c": 22.622, "beta": 100.06}, "sites": [["C", "2a", 0, 0.0327, 0], ["C", "2a", 0.0897, 0.2899, 0.6087], ["C", "2a", 0.1787, 0.4497, 0.6591], ["C", "2a", 0.248, 0.2755, 0.265], ["C", "2a", 0.4263, 0.2636, 0.245], ["C", "2a", 0.6629, 0.328, 0.9414], ["C", "2a", 0.8168, 0.0432, 0.0235], ["C", "2a", 0.8403, 0.314, 0.9176], ["H", "2a", 0.5272, 0.452, 0.9178], ["H", "2a", 0.8494, 0.423, 0.8743], ["N", "2a", 0.0094, 0.1629, 0.9469], ["N", "2a", 0.6503, 0.1871, 0.9945], ["Se", "2a", 0.2333, 0.1695, 0.5461], ["Se", "2a", 0.8122, 0.1536, 0.5991], ["S", "2a", 0.0422, 0.4491, 0.2168], ["S", "2a", 0.4355, 0.4225, 0.1734], ["I", "2a", 0.1946, 0.0917, 0.3469], ["Cl", "2a", 0.6489, 0.1028, 0.2836]], "relaxed_in": "r²SCAN+rVV10", "starting_structure": "a measured one from the Crystallography Open Database"}, "values": {"r²SCAN_gap_without_the_coupling_eV": 1.34, "r²SCAN_gap_with_the_coupling_eV": 1.34, "valence_top_at": "Γ", "conduction_bottom_at": "near k = (0.08, 0.5, 0.08)", "valence_spin_splitting_meV": 0, "valence_spin_splitting_coefficient_α_eV_Å": "under 0.05", "conduction_spin_splitting_meV": 1, "conduction_spin_splitting_coefficient_α_eV_Å": "under 0.05"}, "ground_state": {"method": "r²SCAN+rVV10", "program": "dft", "energy_above_hull_meV_per_atom": 431, "magnetic_order": "none"}, "notes_on_the_results": {"notes": ["Without the coupling, neither edge is a threefold level that lies clear of the other bands, so no split-off energy is given.", "Spins at the valence edge: the band's two branches lie within 1 meV of each other. Near Γ they have no splitting that is linear in k, or one with a coefficient under 0.05 eV Å. The fit gives about 0.022, which is too small to be resolved here.", "Spins at the conduction edge: the band's two branches lie 1.5 meV apart. The edge lies 0.087 Å⁻¹ from the zone-boundary point k = (0, 0.5, 0), where time reversal makes them meet, and under 1 meV lower than the band there. Near that point they have no splitting that is linear in k, or one with a coefficient under 0.05 eV Å. The fit gives about 0.009, which is too small to be resolved here.", "The remaining notes are on the crystal's structure and ground state.", "Its volume ends 6% smaller than in the measured structure from which it began. The calculation leaves out thermal and zero-point expansion.", "In our tests on crystals of molecules, so narrow a gap in r²SCAN+rVV10 was typically 25 to 40% narrower than HSE06's, which may itself be too narrow."]}, "run_times": {"this_property": ["r²SCAN single point (36 atoms, 18 k-points): 15 s on 4 vCPUs (AMD EPYC).", "r²SCAN single point (36 atoms, 80 k-points): 30 s on 16 vCPUs (Intel Xeon).", "r²SCAN single point with band energies, 3 runs (36 atoms, 18 k-points): from 16 s (bands at 25 k-points) to 30 s (bands at 53 k-points) on 16 vCPUs (Intel Xeon), summing to 63 s.", "r²SCAN+SOC single point with band energies (36 atoms, 18 k-points, with a search for the band edges over many further k-points): 3.0 min on 16 vCPUs (Intel Xeon).", "Together these used 74 vCPU-minutes."]}}